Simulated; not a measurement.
{"formula": "Fr2SnCl4", "space_group": "I4/mmm", "property": "spin–orbit splittings at the band edges", "method": {"name": "r²SCAN with spin–orbit coupling", "program": "dft", "known_error": "In our tests on 11 semiconductors with no atom heavier than tellurium, r²SCAN's split-off energies were typically 5% under the measured ones (in Carrier and Wei, arXiv:cond-mat/0403409), while its gaps are usually too narrow, and its spin splittings have had only one test against measurement (Sakano et al., arXiv:1205.3005)."}, "notes": ["The bands, and so the gap, were made self-consistent with spin–orbit coupling, with no atom moved.", "The crystal has an inversion, which with time reversal keeps every level twofold, so no band's spins are split.", "Coordinates of k are in the reciprocal axes of the conventional cell.", "The remaining notes are on the crystal's structure and ground state.", "Nearly all the compounds of Fr from which the hull is built are copies of like elements' compounds, so a missing competing phase is likelier than usual.", "The gap of a halide in r²SCAN+rVV10 is typically 25 to 35% too narrow, by our tests.", "With spin–orbit coupling a gap in r²SCAN+rVV10 is usually too narrow, so it needn't be nearer the real one than the gap without."], "values": {"r²SCAN_gap_without_the_coupling_eV": 1.64, "r²SCAN_gap_with_the_coupling_eV": 1.46, "valence_top_at": "zone-boundary point k = (0.5, 0.5, 0)", "conduction_bottom_at": "zone-boundary point k = (0.5, 0.5, 0)", "valence_spin_splitting_meV": 0, "valence_spin_splitting_coefficient_α_eV_Å": 0, "conduction_spin_splitting_meV": 0, "conduction_spin_splitting_coefficient_α_eV_Å": 0}, "structure": {"cell": {"a": 5.507, "c": 17.513}, "sites": [["Fr", "4e", 0, 0, 0.3587], ["Sn", "2a", 0, 0, 0], ["Cl", "4c", 0, 0.5, 0], ["Cl", "4e", 0, 0, 0.1607]], "relaxed_in": "r²SCAN+rVV10", "starting_structure": "a guess, made by putting other elements into another crystal's structure, with its cell estimated from like compounds, by learned potentials and a fit to DFT's volumes"}, "ground_state": {"method": "r²SCAN+rVV10", "program": "dft", "energy_above_hull_meV_per_atom": 21, "magnetic_order": "none"}, "notes_on_the_results": {"notes": ["Without the coupling, neither edge is a threefold level that lies clear of the other bands, so no split-off energy is given."]}, "run_times": {"this_property": ["r²SCAN single point, 2 runs (7 atoms): 7 s (32 k-points) and 12 s (147 k-points) on 4 vCPUs (Intel Xeon).", "r²SCAN single point with band energies, 2 runs (7 atoms, 32 k-points): 9 s (bands at 16 k-points) and 13 s (bands at 51 k-points) on 4 vCPUs (Intel Xeon).", "r²SCAN+SOC single point with band energies (7 atoms, 32 k-points, with a search for the band edges over many further k-points): 44 s on 16 vCPUs (Intel Xeon).", "Together these used 14 vCPU-minutes."]}}